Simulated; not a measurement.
{"reaction": "MoCl4(NMe2) → MoCl4 + NMe2", "what": "Loss of NMe2 from tetrachloro(dimethylamido)molybdenum as a radical, in the gas", "ligands": {"NMe2": "dimethylamido"}, "about": "Each species is calculated as one uncharged molecule in vacuum, in its lowest form found, whatever its form in a real solid, liquid or vapour. Molecules are chosen to fill series, and some have never been made.", "series": ["Loss of NMe2 from MCl4(NMe2) as a radical, in the gas", "Loss of X from MoCl4X as a radical, in the gas", "Loss of NMe2 from Mo(NMe2)ₙCl₅₋ₙ as a radical, in the gas"], "method": {"program": "The DFT code, in Gaussian basis sets, with all electrons and scalar relativity (X2C).", "structures": "Shapes, conformers and spins were searched with the learned potential OrbMol-v2. The lowest few of each spin were then relaxed in PBE0-D3(BJ), which also gave the harmonic vibrations. That used x2c-TZVPPall on C and H, and the energies' basis on other atoms.", "energies": "Single points on those structures, each with a search for lower electronic states, in x2c-TZVPPall (quadruple zeta from K on) with added diffuse functions, and with no counterpoise correction. Open shells are unrestricted, and so is a singlet where that lowers it. Each species has the spin that is lowest in ωB97M-V, which is the main method. ωB97M(2) is a double hybrid. Its second-order term can fail badly for a partly filled d shell, above all in the first row.", "CCSD(T)": "On restricted Hartree–Fock orbitals, in x2c-TZVPPall, plus MP2's change on going to x2c-QZVPPall with added diffuse functions. Hf to Hg instead have cc-pwCVTZ-PP and cc-pwCVQZ-PP, with core potentials. The valence is correlated, with any shells just under it, and the rest is frozen. It isn't extrapolated to a complete basis.", "thermal_terms": "An ideal gas at 1 bar, of rigid rotors with PBE0-D3(BJ)'s unscaled harmonic vibrations. The entropy of modes under about 100 cm⁻¹ is damped by Grimme's formula. Only one conformer counts, so entropies and free energies of floppy molecules are rough. All the methods share these terms, and the spin–orbit shift.", "charges_and_bond_orders": "Intrinsic charges and spin populations come from the DFT code's own form of intrinsic atomic orbitals, and bond orders are Wiberg–Mayer indices in similar orbitals.", "spin_orbit_coupling": "Its shift is that of self-consistent two-component PBE0, in a triple-zeta basis with spin–orbit core potentials on heavy atoms. A light degenerate radical has its first-order lowering instead, and a free F, Cl or Br atom has its hydride's shift plus that lowering (an atom's from the DFT code's built-in PBE atom)."}, "check_against_measurements": "This reaction counts as unchecked, as the check had too few cases like it. On 30 measured transition metals' bond enthalpies (nearly all to F, Cl or methyl, and none of them to Zr or Hf), ωB97M-V is off by a mean of 18 kJ/mol (4.8%), and passes the marks that were set beforehand.", "check_of_the_search": "Of 139 random reactions that were searched again, with 2.5 times the effort and other random starts, 0 of 263 species and 2 of 32 saddles came out over 4 kJ/mol lower. The largest fall in a barrier was 41 kJ/mol (13%). The reaction enthalpies moved by a mean of 0.1 kJ/mol (0.04%). That leaves out 1 whose repeat hadn't ended.", "doubts": ["Some of these results are doubtful; see the notes after them."], "products_less_reactants": {"enthalpy_at_298_K_kJ_per_mol": {"ωB97M-V": 158.4, "PBE0-D3(BJ)": 165.8, "r²SCAN-D4": 174.0, "ωB97M(2)": 193.7, "CCSD(T)": 191.7}, "agreement": "The 5 values agree on its sign. They span 35 kJ/mol, or 22% of ωB97M-V's.", "its_parts_kJ_per_mol": {"ωB97M-V electronic energy": 170.1, "spin–orbit shift": 0.4, "PBE0-D3(BJ) zero-point energy": -13.4, "heating to 298 K": 1.4}, "PBE0-D3(BJ)_entropy_at_298_K_J_per_mol_K": 173, "ωB97M-V_Gibbs_energy_at_1_bar_kJ_per_mol": {"298 K": 107, "500 K": 72, "700 K": 37}, "D3(BJ)_dispersion's_part_of_PBE0's_value_kJ_per_mol": 23.3}, "the_broken_bond_in_PBE0-D3(BJ)": {"ligand": "NMe2", "distances_Å": {"Mo–N": 1.85}, "bond_order": 1.34, "relaxed_force_constant_N_per_m": 455, "ligand's_intrinsic_charge_e": 0.16, "ligand's_Bader_charge_e": -0.07, "electronic_energy_to_part_the_unrelaxed_fragments_kJ_per_mol": 364, "their_relaxation_afterwards_kJ_per_mol": {"the rest": -183, "the ligand": -4}}, "ceilings_on_the_rate": {"method": "A rough ceiling, as no path was searched: the equilibrium constant, times the rate at which the two products would rejoin if every collision of hard spheres 5 Å across did so, and at most kT/h. A barrier to rejoining, a change of spin or the need to line up makes the real rate lower, perhaps by powers of ten. It's the forward rate alone, in the high-pressure limit, so a small molecule at a reactor's pressure can be far slower, and a surface far faster. The rates aren't checked against measurements, and an error of 10 kJ/mol changes one 8-fold at 300 °C. The methods share their entropies, whose error can be tenfold too, and isn't in the spread.", "200 °C": {"log10_of_the_rate_per_s": {"ωB97M-V": 1.4, "PBE0-D3(BJ)": 0.6, "r²SCAN-D4": -0.3, "ωB97M(2)": -2.5, "CCSD(T)": -2.3}, "spread_across_methods_in_powers_of_ten": 3.9, "in_ωB97M-V": {"set_by": "the products' parting", "ΔH_kJ_per_mol": 157, "log10_of_the_prefactor_of_exp(−ΔH/RT)_per_s": 18.7}}, "300 °C": {"log10_of_the_rate_per_s": {"ωB97M-V": 4.4, "PBE0-D3(BJ)": 3.7, "r²SCAN-D4": 3.0, "ωB97M(2)": 1.2, "CCSD(T)": 1.3}, "spread_across_methods_in_powers_of_ten": 3.2, "in_ωB97M-V": {"set_by": "the products' parting", "ΔH_kJ_per_mol": 155, "log10_of_the_prefactor_of_exp(−ΔH/RT)_per_s": 18.5}}, "400 °C": {"log10_of_the_rate_per_s": {"ωB97M-V": 6.5, "PBE0-D3(BJ)": 5.9, "r²SCAN-D4": 5.3, "ωB97M(2)": 3.7, "CCSD(T)": 3.9}, "spread_across_methods_in_powers_of_ten": 2.7, "in_ωB97M-V": {"set_by": "the products' parting", "ΔH_kJ_per_mol": 154, "log10_of_the_prefactor_of_exp(−ΔH/RT)_per_s": 18.4}}}, "species": [{"species": "MoCl4(NMe2)", "name": "tetrachloro(dimethylamido)molybdenum", "formula": "C2H6Cl4MoN", "spin": "doublet", "⟨S²⟩_in_ωB97M-V": 0.771, "starts_relaxed": {"by the learned potential": 24, "by DFT, until clearly higher": 2}, "in_PBE0-D3(BJ)": {"bonds_to_the_centre": [{"ligand": "Cl", "count": 4, "distances_Å": {"Mo–Cl": 2.306}, "bond_order": 0.83, "relaxed_force_constant_N_per_m": 127, "ligand's_intrinsic_charge_e": -0.36}, {"ligand": "NMe2", "count": 1, "distances_Å": {"Mo–N": 1.85}, "bond_order": 1.34, "relaxed_force_constant_N_per_m": 455, "ligand's_intrinsic_charge_e": 0.16}], "angles_degrees": {"Cl–Mo–Cl": [88, 89, 159, 163], "Cl–Mo–N": [99, 101]}, "centre's_charge_e": {"intrinsic": 1.27, "Bader": 2.13}, "centre's_intrinsic_spin_population": 0.96, "dipole_moment_D": 4.95, "highest_filled_level_eV": -7.13, "orbital_gap_eV": 2.57, "zero_point_energy_kJ_per_mol": 229.2, "entropy_at_298_K_J_per_mol_K": 479, "strongest_harmonic_infrared_bands_[cm⁻¹,km/mol]": [[371, 90], [389, 181], [407, 138], [994, 51], [3036, 34]], "atoms_Å": "Mo 0.000 0.000 0.000; Cl -0.758 -2.150 0.349; Cl 1.446 -0.850 -1.573; Cl 1.269 1.925 0.060; Cl -0.818 0.574 2.071; C -2.768 0.336 -0.818; N -1.370 0.604 -1.087; C -1.141 1.389 -2.283; H -3.190 -0.247 -1.642; H -3.307 1.285 -0.744; H -2.884 -0.216 0.108; H -1.615 2.368 -2.168; H -1.589 0.877 -3.140; H -0.079 1.523 -2.459"}}, {"species": "MoCl4", "name": "molybdenum tetrachloride", "formula": "Cl4Mo", "spin": "triplet", "⟨S²⟩_in_ωB97M-V": 2.01, "spins_tried": ["singlet", "triplet"], "electronic_energies_of_other_low_spins_over_this_one_kJ_per_mol": {"broken-symmetry singlet (a mixture of spins, with ⟨S²⟩ = 1.00 in ωB97M-V)": {"ωB97M-V": 30.9, "PBE0-D3(BJ)": 34.4, "r²SCAN-D4": 39.8, "ωB97M(2)": 31.2}}, "starts_relaxed": {"by the learned potential": 22, "by DFT, until clearly higher": 10}, "in_PBE0-D3(BJ)": {"bonds_to_the_centre": [{"ligand": "Cl", "count": 4, "distances_Å": {"Mo–Cl": 2.228}, "bond_order": 1.01, "relaxed_force_constant_N_per_m": 279, "ligand's_intrinsic_charge_e": -0.28}], "angles_degrees": {"Cl–Mo–Cl": [109, 110]}, "centre's_charge_e": {"intrinsic": 1.14, "Bader": 1.87}, "centre's_intrinsic_spin_population": 1.71, "dipole_moment_D": 0.0, "highest_filled_level_eV": -7.31, "orbital_gap_eV": 3.83, "zero_point_energy_kJ_per_mol": 13.1, "entropy_at_298_K_J_per_mol_K": 372, "strongest_harmonic_infrared_bands_[cm⁻¹,km/mol]": [[439, 296]], "atoms_Å": "Mo 0.000 0.000 0.000; Cl -0.144 1.817 -1.281; Cl -1.178 0.308 1.866; Cl 2.133 -0.372 0.525; Cl -0.811 -1.754 -1.109"}}, {"species": "NMe2", "name": "dimethylaminyl radical", "formula": "C2H6N", "smiles": "C[N]C", "spin": "doublet", "⟨S²⟩_in_ωB97M-V": 0.754}], "notes_on_the_results": {"doubts": ["ωB97M-V's reaction energy is 33 kJ/mol below CCSD(T)'s 203 (both electronic), so the main value is unsure."]}, "run_times": ["search over shapes, conformers and spins, with the learned potential OrbMol-v2, 3 runs (5 to 14 atoms): 11 to 57 s each on 4 vCPUs (AMD EPYC, Intel Xeon).", "PBE0-D3(BJ) relaxations and vibrations, in the DFT code (14 atoms): 543 s on 8 vCPUs (AMD EPYC).", "single points in four functionals, with PBE0's charges and bond orders, in the DFT code (14 atoms): 218 s on 8 vCPUs (AMD EPYC).", "PBE0-D3(BJ) relaxations and vibrations, in the DFT code, 2 runs (5 to 9 atoms): 16 to 2,318 s each on 4 vCPUs (AMD EPYC).", "single points in four functionals, with PBE0's charges and bond orders, in the DFT code, 3 runs (5 to 9 atoms): 31 to 194 s each on 4 vCPUs (AMD EPYC).", "PBE0 single points without and with spin–orbit coupling, in the DFT code (14 atoms): 124 s on 8 vCPUs (AMD EPYC).", "CCSD(T) in a triple-zeta basis, and MP2 in a quadruple-zeta one, in the DFT code, in which at least one calculation stopped for want of memory (14 atoms): 471 s on 16 vCPUs (AMD EPYC).", "CCSD(T) in a triple-zeta basis, and MP2 in a quadruple-zeta one, in the DFT code (14 atoms): 2,251 s on 32 vCPUs (AMD EPYC).", "PBE0 single points without and with spin–orbit coupling, in the DFT code, 2 runs (5 to 9 atoms): 23 to 93 s each on 4 vCPUs (AMD EPYC).", "CCSD(T) in a triple-zeta basis, and MP2 in a quadruple-zeta one, in the DFT code, 2 runs (5 to 9 atoms): 28 to 303 s each on 8 vCPUs (AMD EPYC).", "PBE0-D3(BJ) single points of the two unrelaxed fragments, in the DFT code (5 atoms): 18 s on 4 vCPUs (AMD EPYC)."]}